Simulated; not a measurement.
{"formula": "RbKLiI3", "space_group": "C2/m", "property": "relaxed structure and formation energy", "method": {"name": "r²SCAN+rVV10", "program": "our DFT code"}, "notes": ["A learned potential took the relaxation's first steps, and DFT finished it. No distortion of lower symmetry was looked for, except any that an order of spins or orbitals brings, so the crystal may be unstable against one.", "The values with spin–orbit coupling rest on a further run, with no atom moved. All the others leave it out. In our tests on six compounds, our DFT code and VASP differed by 0.01 eV per atom on average in the coupling's effect on the formation energy.", "The hull is built from a list of measured and predicted phases of these elements, in the same method. Most of those were relaxed by a learned potential and then loosely by DFT, which in a few left the potential's cell as it was.", "A label such as I1 counts that element's sites, in the structure's order.", "The formation energy is relative to bcc Rb, bcc K, bcc Li and solid I₂.", "Our list of phases has no other structure of this formula, so none was compared.", "The gap of a halide in r²SCAN+rVV10 is typically 25 to 35% too narrow, by our tests.", "With spin–orbit coupling a gap in r²SCAN+rVV10 is usually too narrow, so it needn't be nearer the real one than the gap without."], "structure": {"cell": {"a": 19.243, "b": 5.617, "c": 9.314, "beta": 103.93}, "sites": [["Rb", "4i", 0.1507, 0, 0.0743], ["K", "4i", 0.1514, 0, 0.5745], ["Li", "4i", 0.4976, 0, 0.7401], ["I", "4i", 0.0012, 0, 0.2594], ["I", "4i", 0.3391, 0, 0.6636], ["I", "4i", 0.3438, 0, 0.1806]], "relaxed_in": "r²SCAN+rVV10", "before_relaxation": {"source": "a calculated one from the Alexandria database", "space_group": "C2/m", "cell": {"a": 19.518, "b": 5.7, "c": 9.739, "beta": 104.39}, "sites": [["Rb", "4i", 0.1503, 0, 0.0746], ["K", "4i", 0.1515, 0, 0.5742], ["Li", "4i", 0.4982, 0, 0.7397], ["I", "4i", 0.0011, 0, 0.2598], ["I", "4i", 0.3419, 0, 0.6647], ["I", "4i", 0.3457, 0, 0.1814]]}}, "values": {"formation_energy_eV_per_atom": -1.528, "energy_above_hull_meV_per_atom": 69, "cohesive_energy_eV_per_atom": 2.82, "band_gap_eV": 3.8, "gap_is_direct": false, "least_direct_gap_eV": 3.85, "density_g_per_cm3": 3.48, "volume_Å3_per_atom": 40.72, "magnetic_order": "none", "formation_energy_with_spin_orbit_eV_per_atom": -1.514, "band_gap_with_spin_orbit_eV": 3.62, "least_direct_gap_with_spin_orbit_eV": 3.65, "dimensions_of_bonding": 3, "is_polar": false, "nearest_neighbours_Å": {"Li–I": 2.81, "K–I": 3.51, "Rb–I": 3.61}, "neighbours": {"Rb": "7 I at 3.61 to 3.72 Å", "K": "7 I at 3.51 to 3.63 Å", "Li": "4 I (2 at 2.81 and 2 at 2.96 Å) [LiI₄ square]", "I1": "2 Li at 2.81 Å (179° apart), 2 K at 3.59 and 3.63 Å and 2 Rb at 3.69 and 3.72 Å", "I2": "1 Li at 2.96 Å, 3 K (1 at 3.51 and 2 at 3.61 Å) and 2 Rb at 3.70 Å", "I3": "1 Li at 2.96 Å, 2 K at 3.61 Å and 3 Rb (1 at 3.61 and 2 at 3.70 Å)"}, "lowest_mixture_of_other_formulas": [{"formula": "K2LiI3", "space_group": "Pnma", "share_of_atoms": 0.5, "formation_energy_eV_per_atom": -1.585, "structure_is_from": "Alexandria"}, {"formula": "Rb2LiI3", "space_group": "Pnma", "share_of_atoms": 0.5, "formation_energy_eV_per_atom": -1.609, "structure_is_from": "Alexandria"}], "energy_above_that_mixture_meV_per_atom": 69}, "notes_on_the_results": {"notes": ["Through its 4 I, Li shares corners with 2 Li (Li–I–Li 179°). That count leaves out Rb and K.", "No moments survive from a start with parallel spins.", "The band gap is indirect, from a point near k = (1.19, 0.36, −0.39) to the zone-boundary point k = (0.5, 0.5, 0). The least direct gap lies at the zone-boundary point k = (0.5, 0.5, 0). Here k is in the reciprocal axes of the conventional cell."], "on_the_method": {"known_error": "On compounds with a large volume per atom in our tests, it missed measured formation enthalpies by 0.06 eV per atom and volumes by 1.7% on average. Its competing phases and elements may have used any of our builds. Put on one zero, their energies agreed within 0.13 meV per atom in nine of ten, but about one magnetic run in fifty ended in another state."}}, "run_times": {"relaxation_and_ground_state": ["The learned potential PET-MAD, first guess at the structure, which DFT may not use (12 atoms): 13 s on 4 vCPUs (AMD EPYC).", "Our DFT code, r²SCAN+rVV10 single point, 2 runs (12 atoms): 8 s (15 k-points) and 16 s (16 k-points, spin-polarised) on 4 vCPUs (Intel Xeon).", "Our DFT code, r²SCAN+rVV10 relaxation, 2 runs (12 atoms): 6 s (16 k-points, 7 steps) and 7 s (80 k-points, 2 steps) on 16 vCPUs (AMD EPYC).", "Our DFT code, r²SCAN+rVV10 single point with band energies, 3 runs (12 atoms, 25 k-points): from 9 s (bands at 30 k-points) to 16 s (bands at 74 k-points) on 16 vCPUs (Intel Xeon), summing to 39 s.", "Our DFT code, r²SCAN+rVV10+SOC single point with band energies, 2 runs (12 atoms, 15 k-points): 16 s (bands at 11 k-points) and 20 s (with a search for the band edges over many further k-points) on 16 vCPUs (Intel Xeon).", "Together these used 26 vCPU-minutes."]}}